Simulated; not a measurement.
{"formula": "(C8H6O4)(C4H4N2)", "space_group": "P-1", "property": "band gap", "method": {"name": "HSE06, without phonons or spin–orbit coupling, but for the values that name the coupling", "program": "dft", "known_error": ""}, "notes": ["Coordinates of k are in the reciprocal axes of the conventional cell."], "values": {"band_gap_eV": 3.83, "gap_type": "indirect", "valence_top_at": "zone-boundary point k = (0, 0.5, 0.5)", "conduction_bottom_at": "zone-boundary point k = (0.5, 0.5, 0.5)", "least_direct_gap_eV": 3.91, "least_direct_gap_at": "Γ", "band_gap_with_spin_orbit_eV": 3.83}, "structure": {"cell": {"a": 3.663, "b": 6.224, "c": 11.241, "alpha": 84.39, "beta": 89.61, "gamma": 85.34}, "sites": [["C", "2i", 0.099, 0.2987, 0.474], ["C", "2i", 0.0523, 0.1413, 0.8987], ["C", "2i", 0.1216, 0.7816, 1.0025], ["C", "2i", 0.0952, 0.6634, 0.4226], ["C", "2i", 0.1734, 0.9225, 0.9004], ["C", "2i", 0.3574, 0.8448, 0.7926], ["H", "2i", 0.1857, 0.1368, 0.4519], ["H", "2i", 0.1, 0.2504, 0.8201], ["H", "2i", 0.2202, 0.6128, 1.0045], ["H", "2i", 0.1753, 0.7954, 0.3605], ["H", "2i", 0.4127, 0.4027, 0.2747], ["O", "2i", 0.4099, 0.9651, 0.7023], ["O", "2i", 0.4583, 0.6348, 0.8025], ["N", "2i", 0.193, 0.4618, 0.3971]], "relaxed_in": "r²SCAN+rVV10", "starting_structure": "a measured one from the Crystallography Open Database"}, "ground_state": {"method": "r²SCAN+rVV10", "program": "dft", "energy_above_hull_meV_per_atom": 216, "band_gap_eV": 3.02, "magnetic_order": "none"}, "notes_on_the_results": {"notes": ["Spin–orbit coupling doesn't change the gap in r²SCAN on this structure, and so is taken not to change HSE06's.", "The remaining notes are on the crystal's structure and ground state.", "Its volume ends 8% smaller than in the measured structure from which it began. The calculation leaves out thermal and zero-point expansion.", "Another structure of this formula, a measured one (COD 8000567) in space group P-1 too, made of separate C₆H₅O₂N molecules, lies 5 meV per atom below the crystal."]}, "run_times": {"this_property": ["HSE06 single point with band energies (28 atoms, 24 k-points, bands at 5 k-points): 22 s on 16 vCPUs (Intel Xeon).", "r²SCAN single point (28 atoms, 36 k-points): 14 s on 4 vCPUs (Intel Xeon).", "r²SCAN single point (28 atoms, 160 k-points): 10 s on 16 vCPUs (Intel Xeon).", "r²SCAN single point with band energies, 2 runs (28 atoms, 36 k-points): 9 s (bands at 44 k-points) and 11 s (bands at 143 k-points) on 16 vCPUs (Intel Xeon).", "r²SCAN+SOC single point with band energies (28 atoms, 36 k-points, with a search for the band edges over many further k-points): 7 s on 16 vCPUs (AMD EPYC).", "Together these used 17 vCPU-minutes.", "Of these, the runs added for a study of the band edges with spin–orbit coupling (methods run: r²SCAN, r²SCAN+SOC) used 11 vCPU-minutes.", "A calculation may also rest on runs that weren't added for it."]}}